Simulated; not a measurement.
{"formula": "La3Te2S2", "space_group": "C2/m", "property": "electric field gradients and quadrupole couplings", "method": {"name": "r²SCAN+rVV10", "program": "dft", "known_error": "In our tests on 74 crystals, 83 quadrupole couplings of various elements lay typically 10% from the measured ones, and within 25% four times in five, though small ones can be far off."}, "notes": ["The gradients are for atoms at rest. Vzz is the tensor's principal value of largest size. A coupling is the size of eQVzz/h, for the isotope's tabulated quadrupole moment Q (Stone, IAEA, INDC(NDS)-0833, 2021). A site's number counts its element's sites in the structure's order.", "Spin–orbit coupling is left out, which can move the gradients at and beside Te. In our tests it moved some heavy elements' by next to nothing, and Bi's in Bi₂Se₃ by over half."], "caution": "Some of these results are doubtful; see the notes after them.", "values": {"sites": {"La1": {"Vzz_1e21_V_per_m2": -8.41, "asymmetry": 0.0, "Vzz_axis": "towards a neighbouring S", "isotope": "139La", "quadrupole_coupling_size_MHz": 41.9, "highest_NQR_line_MHz": 8.97}, "La2": {"Vzz_1e21_V_per_m2": 4.28, "asymmetry": 0.33, "Vzz_axis": "at 68° to its shortest bond (to S)", "isotope": "139La", "quadrupole_coupling_size_MHz": 21.3, "highest_NQR_line_MHz": 4.52}, "Te": {"Vzz_1e21_V_per_m2": 0.81, "asymmetry": 0.46}, "S": {"Vzz_1e21_V_per_m2": -0.39, "asymmetry": 0.97, "isotope": "33S", "quadrupole_coupling_size_MHz": 0.662, "highest_NQR_line_MHz": 0.379}}}, "structure": {"cell": {"a": 15.008, "b": 4.466, "c": 7.584, "beta": 108.64}, "sites": [["La", "2a", 0, 0, 0], ["La", "4i", 0.2401, 0, 0.7299], ["Te", "4i", 0.3907, 0, 0.1617], ["S", "4i", 0.154, 0, 0.3388]], "relaxed_in": "r²SCAN+rVV10", "starting_structure": "a calculated one from the Alexandria database"}, "ground_state": {"method": "r²SCAN+rVV10", "program": "dft", "energy_above_hull_meV_per_atom": 97, "magnetic_order": "none"}, "notes_on_the_results": {"notes": ["At Te and S, a coarser mesh of k-points may change the gradient by up to a quarter, or by 0.04 × 10²¹ V/m² where it is small.", "Where the asymmetry is near 1, Vzz's sign and axis say little."]}, "run_times": {"this_property": ["r²SCAN+rVV10 single point with electric field gradients, 2 runs (7 atoms): 19 s (972 k-points) and 38 s (1,760 k-points) on 16 vCPUs (AMD EPYC)."]}}